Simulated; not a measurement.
{"formula": "MnPS3", "space_group": "C2/m", "property": "pair of antisites", "of": {"defect": "P and S on each other's sites", "charge": 0}, "method": {"name": "r²SCAN+rVV10 supercell, relaxed in a fixed cell", "program": "dft", "known_error": "It wasn't checked against measurement; in our tests larger cells changed it by up to 0.52 eV, and may change it by more where the two atoms aren't neighbours or leave their sites."}, "notes": ["Two nearby atoms of unlike elements, from among P and S, were exchanged in an antiferromagnetic supercell of 60 atoms that repeats every 10.4 Å, and all atoms were relaxed in the fixed cell.", "Only the neutral defect was calculated, though in a crystal with a gap a charged one may cost less.", "An element's sites are numbered in the order in which the structure lists them.", "The remaining notes are on the crystal's structure and ground state.", "Without a U, the gap in r²SCAN+rVV10 of a compound with moments on an open d shell can be several times too narrow.", "r²SCAN+rVV10 can choose the wrong magnetic order, or give one to a crystal that really has none."], "structure": {"cell": {"a": 6.03, "b": 10.45, "c": 6.781, "beta": 107.02}, "sites": [["Mn", "4g", 0, 0.1673, 0], ["P", "4i", 0.4438, 0, 0.8305], ["S", "4i", 0.2558, 0, 0.248], ["S", "8j", 0.2449, 0.3373, 0.2497]], "relaxed_in": "r²SCAN+rVV10", "starting_structure": "a calculated one from the Materials Project"}, "values": {"energy_to_exchange_two_nearby_atoms_eV": 3.67}, "ground_state": {"method": "r²SCAN+rVV10", "program": "dft", "energy_above_hull_meV_per_atom": 0, "magnetic_order": "antiferromagnetic"}, "notes_on_the_results": {"notes": ["The cheapest pair is P–S2 (2.03 Å), whose exchange takes 3.67 eV.", "The mean distance to the atoms that were nearest to each site goes from 2.07 to 2.11 Å with S on P's site (2 P and 2 S, which end at 2.01 to 2.29 Å) and from 2.03 to 2.01 Å with P on S2's site (1 S).", "The crystal's gap in r²SCAN+rVV10 is 1.88 eV, and the swap leaves no level deep in it, and no free electrons or holes. Its empty levels lie down to about 0.2 eV under the conduction band, and its filled levels lie up to about 0.2 eV above the valence band.", "A learned potential (PET-OMat) gave DFT its first guesses, and found no other low minimum by pushing the atoms around this pair, leaving aside any in which it goes back. Also relaxed: P–S1 (2.03 Å), at the same energy. The relaxation kept any symmetry that the pair has, which may be all that stops its atoms from going back."]}, "run_times": {"this_property": ["The learned potential PET-OMat, relaxations of a supercell with an antisite pair (60 atoms, 2 defect positions): 31 s on 16 vCPUs (Intel Xeon).", "r²SCAN+rVV10 relaxation in a fixed cell, 3 runs (60 atoms, 6 k-points, spin-polarised): from 31 s (4 steps) to 1.7 min (14 steps) on 16 vCPUs (AMD EPYC), summing to 3.2 min.", "r²SCAN+rVV10 single point, 3 runs (spin-polarised): from 8 s (10 atoms, 96 k-points) to 61 s (60 atoms, 16 k-points) on 16 vCPUs, summing to 2.0 min.", "r²SCAN+rVV10 single point (10 atoms, 36 k-points, spin-polarised): 9 s on 4 vCPUs (AMD EPYC).", "Together these used 93 vCPU-minutes.", "Its runs, timed or not, include those on the perfect crystal."]}}